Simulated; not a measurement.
{"material": "amorphous CaHfO₃ on GaN", "family": "amorphous insulators on GaN and silicon carbide", "design": {"channel": "GaN", "host": "Hf", "guest": "Ca", "share": 0.5, "nitrogen": 0}, "what": "one periodic stack of amorphous CaHfO₃ and GaN(0001), with two interfaces", "formula": "Ca22Ga120Hf22H18N120O75", "method": "Quenched from the melt with the learned potential PET-MAD, and partly relaxed in r²SCAN with the channel's inner planes held. The barriers use this stack's line-up, HSE06 edges for the channel, and dielectric-dependent PBE0 edges for the vibrating glass. The channel is two mirrored halves, whose backs are capped with hydrogen and face each other across a gap.", "check_against_measurements": {"summary": "Barriers for holes were compared with 18 photoemission values from three groups, mostly of simple oxides on GaN. A change of insulator within one group's values was 0.63 eV off, against 1.03 eV for predicting no change, but among the metal oxides alone it was hardly better than predicting no change. Barriers for electrons failed the same check (1.6 eV off, no better than no change), and oxynitrides, the interface's own dipole and the other properties are unchecked.", "properties": {"barrier for holes": {"bar": "missed, with an error in a change of 0.63 eV, where 0.5 was allowed and predicting no change gives 1.03", "least_change_taken_as_resolved": "0.65 eV"}}, "failed": {"barrier for electrons": "an error in a change of 1.63 eV, against a bar of 0.50 and 1.60 for predicting no change"}}, "known_limit": "Against 12 measured cases on GaN and SiC, ten of this method's conduction edges were within about 0.8 eV, as often high as low. MgO's was about 3 eV too low, and that of an oxide of Al and Ti 1.5 eV too high. So a change in the barrier for electrons between insulators was no better than predicting none.", "caveats": ["By our own rule, a cell is partly crystallised if its cations' strongest Bragg peak is over half a perfect crystal's. Glassy ones have 0.15 to 0.4 of it, and some lie between.", "The hybrid's gaps of these glasses can miss those of real films by about 2 eV either way. Silica's is 9.9 eV against a measured 8.9 (Afanas'ev and Stesmans, 2000), and MgO's barriers on GaN are 2.3 eV for holes and 0.1 for electrons, against a measured 1.2 and 2.8 (Supardan and colleagues, 2019)."], "against_photoemission": "This very pair wasn't compared. In the check's HfO₂ on GaN, the barrier for holes is 0.31 eV above the median of 2 series of measurements (whose values span 1.3 eV). This design may miss by another amount.", "quench_ps": 13.8, "partly_crystallised": false, "strongest_bragg_peak_of_the_cations": 0.298, "barriers_ev": {"electrons": 1.818, "holes": 0.973}, "r2scan_gap_at_one_k_point_ev": 1.734, "largest_force_left_ev_angstrom": 0.06, "structure_from_learned_potential": {"lattice_angstrom": [[9.567, 5.524, 0.0], [-9.567, 5.524, 0.0], [0.0, 0.0, 47.753]], "sites_fractional": [["Ga", 0.9972, 0.4992, 0.5897], ["Ga", 0.1696, 0.8288, 0.5872], ["Ga", 0.9939, 0.9989, 0.5881], ["Ga", 0.1647, 0.3326, 0.5803], ["Ga", 0.329, 0.6593, 0.5916], ["Ga", 0.333, 0.1663, 0.5859], ["Ga", 0.4998, 0.4967, 0.5878], ["Ga", 0.6634, 0.8318, 0.5885], ["Ga", 0.5014, 0.0002, 0.5795], ["Ga", 0.6603, 0.3308, 0.5882], ["Ga", 0.832, 0.6649, 0.5879], ["Ga", 0.834, 0.1646, 0.5873], ["N", 0.1673, 0.662, 0.5749], ["N", 0.333, 0.9983, 0.5728], ["N", 0.1618, 0.1636, 0.5735], ["N", 0.3328, 0.4999, 0.5741], ["N", 0.4934, 0.8273, 0.5747], ["N", 0.4964, 0.3313, 0.5728], ["N", 0.6648, 0.6667, 0.5746], ["N", 0.8302, 0.9966, 0.5736], ["N", 0.6691, 0.1666, 0.5731], ["N", 0.83, 0.4971, 0.5745], ["N", 0.0027, 0.8347, 0.5751], ["N", 0.9981, 0.3334, 0.5736], ["Ga", 0.167, 0.6654, 0.534], ["Ga", 0.3316, 0.9994, 0.5319], ["Ga", 0.1655, 0.1647, 0.5323], ["Ga", 0.3353, 0.5021, 0.5328], ["Ga", 0.499, 0.8301, 0.533], ["Ga", 0.5003, 0.3337, 0.5328], ["Ga", 0.667, 0.6668, 0.5337], ["Ga", 0.8329, 0.9993, 0.5332], ["Ga", 0.6688, 0.1689, 0.5322], ["Ga", 0.8332, 0.4999, 0.5338], ["Ga", 0.0, 0.8332, 0.5338], ["Ga", 0.9983, 0.334, 0.5325], ["N", 0.0, 0.5, 0.5198], ["N", 0.1667, 0.8333, 0.5198], ["N", 0.0, 0.0, 0.5198], ["N", 0.1667, 0.3333, 0.5198], ["N", 0.3333, 0.6667, 0.5198], ["N", 0.3333, 0.1667, 0.5198], ["N", 0.5, 0.5, 0.5198], ["N", 0.6667, 0.8333, 0.5198], ["N", 0.5, 0.0, 0.5198], ["N", 0.6667, 0.3333, 0.5198], ["N", 0.8333, 0.6667, 0.5198], ["N", 0.8333, 0.1667, 0.5198], ["Ga", 0.0, 0.5, 0.4788], ["Ga", 0.1667, 0.8333, 0.4788], ["Ga", 0.0, 0.0, 0.4788], ["Ga", 0.1667, 0.3333, 0.4788], ["Ga", 0.3333, 0.6667, 0.4788], ["Ga", 0.3333, 0.1667, 0.4788], ["Ga", 0.5, 0.5, 0.4788], ["Ga", 0.6667, 0.8333, 0.4788], ["Ga", 0.5, 0.0, 0.4788], ["Ga", 0.6667, 0.3333, 0.4788], ["Ga", 0.8333, 0.6667, 0.4788], ["Ga", 0.8333, 0.1667, 0.4788], ["N", 0.1667, 0.6667, 0.4654], ["N", 0.3333, 1.0, 0.4654], ["N", 0.1667, 0.1667, 0.4654], ["N", 0.3333, 0.5, 0.4654], ["N", 0.5, 0.8333, 0.4654], ["N", 0.5, 0.3333, 0.4654], ["N", 0.6667, 0.6667, 0.4654], ["N", 0.8333, 1.0, 0.4654], ["N", 0.6667, 0.1667, 0.4654], ["N", 0.8333, 0.5, 0.4654], ["N", 0.0, 0.8333, 0.4654], ["N", 1.0, 0.3333, 0.4654], ["Ga", 0.1667, 0.6667, 0.4244], ["Ga", 0.3333, 1.0, 0.4244], ["Ga", 0.1667, 0.1667, 0.4244], ["Ga", 0.3333, 0.5, 0.4244], ["Ga", 0.5, 0.8333, 0.4244], ["Ga", 0.5, 0.3333, 0.4244], ["Ga", 0.6667, 0.6667, 0.4244], ["Ga", 0.8333, 1.0, 0.4244], ["Ga", 0.6667, 0.1667, 0.4244], ["Ga", 0.8333, 0.5, 0.4244], ["Ga", 0.0, 0.8333, 0.4244], ["Ga", 1.0, 0.3333, 0.4244], ["N", 0.0, 0.5, 0.411], ["N", 0.1667, 0.8333, 0.411], ["N", 0.0, 0.0, 0.411], ["N", 0.1667, 0.3333, 0.411], ["N", 0.3333, 0.6667, 0.411], ["N", 0.3333, 0.1667, 0.411], ["N", 0.5, 0.5, 0.411], ["N", 0.6667, 0.8333, 0.411], ["N", 0.5, 0.0, 0.411], ["N", 0.6667, 0.3333, 0.411], ["N", 0.8333, 0.6667, 0.411], ["N", 0.8333, 0.1667, 0.411], ["Ga", 0.0, 0.5, 0.37], ["Ga", 0.1667, 0.8333, 0.37], ["Ga", 0.0, 0.0, 0.37], ["Ga", 0.1667, 0.3333, 0.37], ["Ga", 0.3333, 0.6667, 0.37], ["Ga", 0.3333, 0.1667, 0.37], ["Ga", 0.5, 0.5, 0.37], ["Ga", 0.6667, 0.8333, 0.37], ["Ga", 0.5, 0.0, 0.37], ["Ga", 0.6667, 0.3333, 0.37], ["Ga", 0.8333, 0.6667, 0.37], ["Ga", 0.8333, 0.1667, 0.37], ["N", 0.1667, 0.6667, 0.3566], ["N", 0.3333, 1.0, 0.3566], ["N", 0.1667, 0.1667, 0.3566], ["N", 0.3333, 0.5, 0.3566], ["N", 0.5, 0.8333, 0.3566], ["N", 0.5, 0.3333, 0.3566], ["N", 0.6667, 0.6667, 0.3566], ["N", 0.8333, 1.0, 0.3566], ["N", 0.6667, 0.1667, 0.3566], ["N", 0.8333, 0.5, 0.3566], ["N", 0.0, 0.8333, 0.3566], ["N", 1.0, 0.3333, 0.3566], ["H", 0.3333, 1.0, 0.3352], ["H", 0.1667, 0.1667, 0.3352], ["H", 0.3333, 0.5, 0.3352], ["H", 0.5, 0.8333, 0.3352], ["H", 0.6667, 0.6667, 0.3352], ["H", 0.6667, 0.1667, 0.3352], ["H", 0.8333, 0.5, 0.3352], ["H", 0.0, 0.8333, 0.3352], ["H", 1.0, 0.3333, 0.3352], ["Ga", 0.9997, 0.501, 0.9993], ["Ga", 0.1688, 0.8301, 0.998], ["Ga", 0.9766, 0.9928, 0.0035], ["Ga", 0.1648, 0.3343, 0.0009], ["Ga", 0.3342, 0.6636, 0.9997], ["Ga", 0.3247, 0.161, 0.9974], ["Ga", 0.4956, 0.4998, 0.0006], ["Ga", 0.688, 0.8393, 0.0015], ["Ga", 0.4988, 0.9915, 0.9985], ["Ga", 0.6619, 0.3366, 0.998], ["Ga", 0.8391, 0.6672, 0.9982], ["Ga", 0.8278, 0.1716, 0.0012], ["N", 0.1675, 0.6663, 0.013], ["N", 0.3331, 0.9961, 0.0121], ["N", 0.1561, 0.1608, 0.0121], ["N", 0.3301, 0.4984, 0.0146], ["N", 0.5079, 0.8289, 0.012], ["N", 0.4905, 0.3298, 0.0128], ["N", 0.6712, 0.6648, 0.0128], ["N", 0.8266, 0.011, 0.0178], ["N", 0.6579, 0.1664, 0.0124], ["N", 0.8328, 0.4991, 0.013], ["N", 0.0033, 0.8351, 0.0125], ["N", 0.9983, 0.3356, 0.0136], ["Ga", 0.1666, 0.6666, 0.054], ["Ga", 0.3333, 0.9995, 0.0533], ["Ga", 0.1664, 0.1663, 0.0539], ["Ga", 0.3331, 0.5001, 0.0548], ["Ga", 0.5013, 0.8332, 0.0537], ["Ga", 0.4988, 0.3323, 0.0536], ["Ga", 0.6676, 0.666, 0.0541], ["Ga", 0.8324, 0.0015, 0.0569], ["Ga", 0.6649, 0.1667, 0.0536], ["Ga", 0.833, 0.4995, 0.0537], ["Ga", 0.001, 0.8326, 0.054], ["Ga", 0.9998, 0.3338, 0.0544], ["N", 0.0, 0.5, 0.0678], ["N", 0.1667, 0.8333, 0.0678], ["N", 0.0, 0.0, 0.0678], ["N", 0.1667, 0.3333, 0.0678], ["N", 0.3333, 0.6667, 0.0678], ["N", 0.3333, 0.1667, 0.0678], ["N", 0.5, 0.5, 0.0678], ["N", 0.6667, 0.8333, 0.0678], ["N", 0.5, 0.0, 0.0678], ["N", 0.6667, 0.3333, 0.0678], ["N", 0.8333, 0.6667, 0.0678], ["N", 0.8333, 0.1667, 0.0678], ["Ga", 0.0, 0.5, 0.1088], ["Ga", 0.1667, 0.8333, 0.1088], ["Ga", 0.0, 0.0, 0.1088], ["Ga", 0.1667, 0.3333, 0.1088], ["Ga", 0.3333, 0.6667, 0.1088], ["Ga", 0.3333, 0.1667, 0.1088], ["Ga", 0.5, 0.5, 0.1088], ["Ga", 0.6667, 0.8333, 0.1088], ["Ga", 0.5, 0.0, 0.1088], ["Ga", 0.6667, 0.3333, 0.1088], ["Ga", 0.8333, 0.6667, 0.1088], ["Ga", 0.8333, 0.1667, 0.1088], ["N", 0.1667, 0.6667, 0.1222], ["N", 0.3333, 1.0, 0.1222], ["N", 0.1667, 0.1667, 0.1222], ["N", 0.3333, 0.5, 0.1222], ["N", 0.5, 0.8333, 0.1222], ["N", 0.5, 0.3333, 0.1222], ["N", 0.6667, 0.6667, 0.1222], ["N", 0.8333, 1.0, 0.1222], ["N", 0.6667, 0.1667, 0.1222], ["N", 0.8333, 0.5, 0.1222], ["N", 0.0, 0.8333, 0.1222], ["N", 1.0, 0.3333, 0.1222], ["Ga", 0.1667, 0.6667, 0.1632], ["Ga", 0.3333, 1.0, 0.1632], ["Ga", 0.1667, 0.1667, 0.1632], ["Ga", 0.3333, 0.5, 0.1632], ["Ga", 0.5, 0.8333, 0.1632], ["Ga", 0.5, 0.3333, 0.1632], ["Ga", 0.6667, 0.6667, 0.1632], ["Ga", 0.8333, 1.0, 0.1632], ["Ga", 0.6667, 0.1667, 0.1632], ["Ga", 0.8333, 0.5, 0.1632], ["Ga", 0.0, 0.8333, 0.1632], ["Ga", 1.0, 0.3333, 0.1632], ["N", 0.0, 0.5, 0.1766], ["N", 0.1667, 0.8333, 0.1766], ["N", 0.0, 0.0, 0.1766], ["N", 0.1667, 0.3333, 0.1766], ["N", 0.3333, 0.6667, 0.1766], ["N", 0.3333, 0.1667, 0.1766], ["N", 0.5, 0.5, 0.1766], ["N", 0.6667, 0.8333, 0.1766], ["N", 0.5, 0.0, 0.1766], ["N", 0.6667, 0.3333, 0.1766], ["N", 0.8333, 0.6667, 0.1766], ["N", 0.8333, 0.1667, 0.1766], ["Ga", 0.0, 0.5, 0.2176], ["Ga", 0.1667, 0.8333, 0.2176], ["Ga", 0.0, 0.0, 0.2176], ["Ga", 0.1667, 0.3333, 0.2176], ["Ga", 0.3333, 0.6667, 0.2176], ["Ga", 0.3333, 0.1667, 0.2176], ["Ga", 0.5, 0.5, 0.2176], ["Ga", 0.6667, 0.8333, 0.2176], ["Ga", 0.5, 0.0, 0.2176], ["Ga", 0.6667, 0.3333, 0.2176], ["Ga", 0.8333, 0.6667, 0.2176], ["Ga", 0.8333, 0.1667, 0.2176], ["N", 0.1667, 0.6667, 0.231], ["N", 0.3333, 1.0, 0.231], ["N", 0.1667, 0.1667, 0.231], ["N", 0.3333, 0.5, 0.231], ["N", 0.5, 0.8333, 0.231], ["N", 0.5, 0.3333, 0.231], ["N", 0.6667, 0.6667, 0.231], ["N", 0.8333, 1.0, 0.231], ["N", 0.6667, 0.1667, 0.231], ["N", 0.8333, 0.5, 0.231], ["N", 0.0, 0.8333, 0.231], ["N", 1.0, 0.3333, 0.231], ["H", 0.3333, 1.0, 0.2523], ["H", 0.1667, 0.1667, 0.2523], ["H", 0.3333, 0.5, 0.2523], ["H", 0.5, 0.8333, 0.2523], ["H", 0.6667, 0.6667, 0.2523], ["H", 0.6667, 0.1667, 0.2523], ["H", 0.8333, 0.5, 0.2523], ["H", 0.0, 0.8333, 0.2523], ["H", 1.0, 0.3333, 0.2523], ["O", 0.1949, 0.8385, 0.6258], ["Hf", 0.1418, 0.9724, 0.6434], ["O", 0.724, 0.2304, 0.8583], ["O", 0.4517, 0.4517, 0.909], ["O", 0.9798, 0.8552, 0.7919], ["O", 0.1318, 0.1679, 0.8082], ["O", 0.9596, 0.5277, 0.8548], ["O", 0.6258, 0.2918, 0.6245], ["O", 0.0242, 0.7786, 0.7358], ["O", 0.2922, 0.39, 0.6722], ["O", 0.6964, 0.7656, 0.9084], ["O", 0.4205, 0.8552, 0.784], ["O", 0.958, 0.1223, 0.9215], ["Ca", 0.6508, 0.53, 0.9378], ["Hf", 0.8553, 0.7235, 0.7615], ["Hf", 0.9922, 0.3154, 0.9399], ["O", 0.6145, 0.244, 0.6858], ["O", 0.8483, 0.1659, 0.625], ["Ca", 0.6531, 0.9159, 0.7751], ["O", 0.8533, 0.5286, 0.6808], ["O", 0.1676, 0.3578, 0.962], ["Hf", 0.3273, 0.8064, 0.9334], ["O", 0.3817, 0.0814, 0.8515], ["O", 0.5817, 0.2728, 0.8977], ["Ca", 0.4598, 0.2861, 0.6532], ["Hf", 0.8082, 0.406, 0.8795], ["Ca", 0.8067, 0.3268, 0.648], ["Hf", 0.0201, 0.2539, 0.8149], ["O", 0.4843, 0.4794, 0.6251], ["O", 0.8171, 0.5763, 0.9025], ["O", 0.7158, 0.5979, 0.7305], ["Ca", 0.2035, 0.9373, 0.8815], ["Ca", 0.1531, 0.5291, 0.8778], ["O", 0.9462, 0.9727, 0.8686], ["Ca", 0.9428, 0.6553, 0.8217], ["O", 0.1975, 0.6414, 0.7528], ["O", 0.4833, 0.6398, 0.7479], ["Hf", 0.1642, 0.9254, 0.7087], ["O", 0.2673, 0.8295, 0.6877], ["Ca", 0.1261, 0.2048, 0.6923], ["O", 0.9307, 0.4064, 0.9091], ["Hf", 0.5721, 0.5902, 0.8253], ["O", 0.2928, 0.1274, 0.96], ["Ca", 0.7335, 0.9658, 0.9366], ["O", 0.4194, 0.6028, 0.8428], ["O", 0.6051, 0.9977, 0.7308], ["Hf", 0.5349, 0.4994, 0.7591], ["Ca", 0.0219, 0.0495, 0.7663], ["O", 0.0012, 0.4937, 0.9597], ["Hf", 0.6909, 0.4211, 0.709], ["O", 0.4325, 0.1155, 0.7941], ["Ca", 0.355, 0.2343, 0.8171], ["Hf", 0.7965, 0.0018, 0.6512], ["O", 0.7853, 0.3249, 0.7285], ["Hf", 0.5524, 0.0758, 0.8759], ["O", 0.6322, 0.9899, 0.8991], ["O", 0.9941, 0.4931, 0.627], ["O", 0.6448, 0.7799, 0.8095], ["O", 0.8639, 0.6636, 0.9599], ["Ca", 0.4316, 0.8578, 0.6548], ["O", 0.3727, 0.6723, 0.91], ["O", 0.1534, 0.7008, 0.907], ["O", 0.9877, 0.0026, 0.6279], ["Hf", 0.8096, 0.6785, 0.6649], ["Ca", 0.4935, 0.1537, 0.9416], ["O", 0.5164, 0.3356, 0.7365], ["Ca", 0.0939, 0.6551, 0.6596], ["O", 0.6533, 0.8579, 0.6258], ["O", 0.0426, 0.2912, 0.8564], ["O", 0.2983, 0.1345, 0.6227], ["O", 0.6413, 0.0243, 0.6681], ["O", 0.7732, 0.6917, 0.8478], ["Ca", 0.5352, 0.7745, 0.8768], ["O", 0.5165, 0.3998, 0.8473], ["O", 0.8608, 0.0962, 0.7956], ["Hf", 0.4336, 0.5623, 0.6578], ["O", 0.4853, 0.9577, 0.9597], ["Ca", 0.4893, 0.1228, 0.7512], ["O", 0.6068, 0.5342, 0.6772], ["O", 0.8311, 0.1774, 0.9625], ["O", 0.2337, 0.1661, 0.8854], ["O", 0.1595, 0.8032, 0.9577], ["Hf", 0.9859, 0.6344, 0.9327], ["Ca", 0.6531, 0.7635, 0.7134], ["Hf", 0.3348, 0.5062, 0.9356], ["O", 0.1612, 0.3768, 0.909], ["O", 0.3434, 0.6494, 0.63], ["Ca", 0.0698, 0.9719, 0.9479], ["O", 0.4827, 0.5291, 0.9631], ["Ca", 0.3296, 0.6074, 0.7897], ["O", 0.8362, 0.6743, 0.6257], ["Hf", 0.39, 0.9497, 0.8172], ["O", 0.894, 0.1619, 0.6869], ["O", 0.4227, 0.451, 0.7944], ["Hf", 0.7152, 0.1416, 0.703], ["Hf", 0.4377, 0.3117, 0.8829], ["O", 0.1879, 0.8035, 0.8129], ["O", 0.4987, 0.9214, 0.8473], ["O", 0.4655, 0.7161, 0.6848], ["Hf", 0.16, 0.78, 0.7691], ["O", 0.7918, 0.8458, 0.6754], ["O", 0.0981, 0.4159, 0.7911], ["Hf", 0.057, 0.1711, 0.8856], ["O", 0.2382, 0.0831, 0.6765], ["O", 0.3824, 0.9777, 0.9072], ["Ca", 0.8636, 0.9142, 0.8236], ["O", 0.0235, 0.8175, 0.6733], ["Hf", 0.843, 0.7706, 0.8874], ["Ca", 0.9831, 0.4498, 0.7569], ["O", 0.9592, 0.6113, 0.7771], ["O", 0.3201, 0.6558, 0.9611], ["O", 0.0153, 0.8393, 0.9108], ["O", 0.2905, 0.9335, 0.741], ["O", 0.8484, 0.9079, 0.9715], ["O", 0.6465, 0.3516, 0.9607], ["Ca", 0.378, 0.78, 0.7236], ["O", 0.6939, 0.5778, 0.7868], ["O", 0.8075, 0.8694, 0.7503], ["O", 0.1289, 0.0731, 0.7261]]}, "structure_after_r2scan": {"lattice_angstrom": [[9.567, 5.524, 0.0], [-9.567, 5.524, 0.0], [0.0, 0.0, 47.753]], "sites_fractional": [["Ga", 0.0006, 0.503, 0.5899], ["Ga", 0.1712, 0.8321, 0.5876], ["Ga", 0.9964, 0.0014, 0.5885], ["Ga", 0.1664, 0.3347, 0.581], ["Ga", 0.3318, 0.6627, 0.5919], ["Ga", 0.3354, 0.1694, 0.586], ["Ga", 0.5025, 0.4998, 0.5883], ["Ga", 0.6661, 0.8357, 0.5892], ["Ga", 0.5026, 0.0024, 0.5798], ["Ga", 0.6631, 0.334, 0.5884], ["Ga", 0.8344, 0.6681, 0.5881], ["Ga", 0.8362, 0.1677, 0.5877], ["N", 0.1703, 0.666, 0.5751], ["N", 0.3346, 0.0011, 0.5729], ["N", 0.164, 0.1661, 0.5736], ["N", 0.3348, 0.5021, 0.5746], ["N", 0.4962, 0.83, 0.5748], ["N", 0.4992, 0.3345, 0.5731], ["N", 0.6673, 0.6702, 0.5749], ["N", 0.8327, 0.9997, 0.574], ["N", 0.6706, 0.169, 0.5735], ["N", 0.833, 0.5006, 0.5746], ["N", 0.0047, 0.8375, 0.575], ["N", 0.0002, 0.3363, 0.5738], ["Ga", 0.1673, 0.666, 0.5342], ["Ga", 0.3317, 0.9996, 0.5321], ["Ga", 0.1656, 0.1651, 0.5325], ["Ga", 0.3354, 0.5023, 0.5332], ["Ga", 0.4993, 0.8304, 0.5332], ["Ga", 0.5007, 0.3342, 0.533], ["Ga", 0.6674, 0.6674, 0.534], ["Ga", 0.8332, 0.9996, 0.5335], ["Ga", 0.6691, 0.1692, 0.5325], ["Ga", 0.8336, 0.5005, 0.534], ["Ga", 0.0003, 0.8336, 0.5339], ["Ga", 0.9987, 0.3344, 0.5328], ["N", 0.0, 0.5, 0.5198], ["N", 0.1667, 0.8333, 0.5198], ["N", 0.0, 0.0, 0.5198], ["N", 0.1667, 0.3333, 0.5198], ["N", 0.3333, 0.6667, 0.5198], ["N", 0.3333, 0.1667, 0.5198], ["N", 0.5, 0.5, 0.5198], ["N", 0.6667, 0.8333, 0.5198], ["N", 0.5, 0.0, 0.5198], ["N", 0.6667, 0.3333, 0.5198], ["N", 0.8333, 0.6667, 0.5198], ["N", 0.8333, 0.1667, 0.5198], ["Ga", 0.0, 0.5, 0.4788], ["Ga", 0.1667, 0.8333, 0.4788], ["Ga", 0.0, 0.0, 0.4788], ["Ga", 0.1667, 0.3333, 0.4788], ["Ga", 0.3333, 0.6667, 0.4788], ["Ga", 0.3333, 0.1667, 0.4788], ["Ga", 0.5, 0.5, 0.4788], ["Ga", 0.6667, 0.8333, 0.4788], ["Ga", 0.5, 0.0, 0.4788], ["Ga", 0.6667, 0.3333, 0.4788], ["Ga", 0.8333, 0.6667, 0.4788], ["Ga", 0.8333, 0.1667, 0.4788], ["N", 0.1667, 0.6667, 0.4654], ["N", 0.3333, 1.0, 0.4654], ["N", 0.1667, 0.1667, 0.4654], ["N", 0.3333, 0.5, 0.4654], ["N", 0.5, 0.8333, 0.4654], ["N", 0.5, 0.3333, 0.4654], ["N", 0.6667, 0.6667, 0.4654], ["N", 0.8333, 1.0, 0.4654], ["N", 0.6667, 0.1667, 0.4654], ["N", 0.8333, 0.5, 0.4654], ["N", 0.0, 0.8333, 0.4654], ["N", 1.0, 0.3333, 0.4654], ["Ga", 0.1667, 0.6667, 0.4244], ["Ga", 0.3333, 1.0, 0.4244], ["Ga", 0.1667, 0.1667, 0.4244], ["Ga", 0.3333, 0.5, 0.4244], ["Ga", 0.5, 0.8333, 0.4244], ["Ga", 0.5, 0.3333, 0.4244], ["Ga", 0.6667, 0.6667, 0.4244], ["Ga", 0.8333, 1.0, 0.4244], ["Ga", 0.6667, 0.1667, 0.4244], ["Ga", 0.8333, 0.5, 0.4244], ["Ga", 0.0, 0.8333, 0.4244], ["Ga", 1.0, 0.3333, 0.4244], ["N", 0.0, 0.5, 0.411], ["N", 0.1667, 0.8333, 0.411], ["N", 0.0, 0.0, 0.411], ["N", 0.1667, 0.3333, 0.411], ["N", 0.3333, 0.6667, 0.411], ["N", 0.3333, 0.1667, 0.411], ["N", 0.5, 0.5, 0.411], ["N", 0.6667, 0.8333, 0.411], ["N", 0.5, 0.0, 0.411], ["N", 0.6667, 0.3333, 0.411], ["N", 0.8333, 0.6667, 0.411], ["N", 0.8333, 0.1667, 0.411], ["Ga", 0.0, 0.5, 0.37], ["Ga", 0.1667, 0.8333, 0.37], ["Ga", 0.0, 0.0, 0.37], ["Ga", 0.1667, 0.3333, 0.37], ["Ga", 0.3333, 0.6667, 0.37], ["Ga", 0.3333, 0.1667, 0.37], ["Ga", 0.5, 0.5, 0.37], ["Ga", 0.6667, 0.8333, 0.37], ["Ga", 0.5, 0.0, 0.37], ["Ga", 0.6667, 0.3333, 0.37], ["Ga", 0.8333, 0.6667, 0.37], ["Ga", 0.8333, 0.1667, 0.37], ["N", 0.1667, 0.6667, 0.3566], ["N", 0.3333, 1.0, 0.3566], ["N", 0.1667, 0.1667, 0.3566], ["N", 0.3333, 0.5, 0.3566], ["N", 0.5, 0.8333, 0.3566], ["N", 0.5, 0.3333, 0.3566], ["N", 0.6667, 0.6667, 0.3566], ["N", 0.8333, 1.0, 0.3566], ["N", 0.6667, 0.1667, 0.3566], ["N", 0.8333, 0.5, 0.3566], ["N", 0.0, 0.8333, 0.3566], ["N", 1.0, 0.3333, 0.3566], ["H", 0.3333, 1.0, 0.3352], ["H", 0.1667, 0.1667, 0.3352], ["H", 0.3333, 0.5, 0.3352], ["H", 0.5, 0.8333, 0.3352], ["H", 0.6667, 0.6667, 0.3352], ["H", 0.6667, 0.1667, 0.3352], ["H", 0.8333, 0.5, 0.3352], ["H", 0.0, 0.8333, 0.3352], ["H", 1.0, 0.3333, 0.3352], ["Ga", 0.0002, 0.5011, 0.9985], ["Ga", 0.1695, 0.8325, 0.9985], ["Ga", 0.9906, 0.9954, 0.0002], ["Ga", 0.1676, 0.3335, 0.0003], ["Ga", 0.3299, 0.6605, 1.0], ["Ga", 0.3336, 0.1656, 0.9985], ["Ga", 0.4972, 0.4989, 0.0003], ["Ga", 0.6676, 0.8313, 0.008], ["Ga", 0.4987, 0.9927, 0.9995], ["Ga", 0.6667, 0.338, 0.999], ["Ga", 0.8412, 0.6684, 0.9989], ["Ga", 0.831, 0.1705, 0.0], ["N", 0.1663, 0.6658, 0.0131], ["N", 0.3343, 0.9972, 0.0128], ["N", 0.1634, 0.1638, 0.0125], ["N", 0.3321, 0.4984, 0.0144], ["N", 0.4975, 0.8269, 0.0141], ["N", 0.4973, 0.3335, 0.0135], ["N", 0.6713, 0.6651, 0.0132], ["N", 0.8288, 0.0035, 0.015], ["N", 0.662, 0.1653, 0.0127], ["N", 0.8359, 0.5006, 0.0134], ["N", 0.0045, 0.8344, 0.0132], ["N", 0.0004, 0.335, 0.0131], ["Ga", 0.1657, 0.6665, 0.0538], ["Ga", 0.3328, 0.9996, 0.0536], ["Ga", 0.167, 0.1667, 0.0536], ["Ga", 0.3329, 0.4997, 0.0546], ["Ga", 0.4976, 0.8328, 0.0552], ["Ga", 0.4994, 0.3326, 0.0539], ["Ga", 0.6676, 0.664, 0.0549], ["Ga", 0.8348, 0.0027, 0.0555], ["Ga", 0.6658, 0.1668, 0.0536], ["Ga", 0.834, 0.4997, 0.0538], ["Ga", 0.0013, 0.8331, 0.0538], ["Ga", 0.0005, 0.3345, 0.0539], ["N", 0.0, 0.5, 0.0678], ["N", 0.1667, 0.8333, 0.0678], ["N", 0.0, 0.0, 0.0678], ["N", 0.1667, 0.3333, 0.0678], ["N", 0.3333, 0.6667, 0.0678], ["N", 0.3333, 0.1667, 0.0678], ["N", 0.5, 0.5, 0.0678], ["N", 0.6667, 0.8333, 0.0678], ["N", 0.5, 0.0, 0.0678], ["N", 0.6667, 0.3333, 0.0678], ["N", 0.8333, 0.6667, 0.0678], ["N", 0.8333, 0.1667, 0.0678], ["Ga", 0.0, 0.5, 0.1088], ["Ga", 0.1667, 0.8333, 0.1088], ["Ga", 0.0, 0.0, 0.1088], ["Ga", 0.1667, 0.3333, 0.1088], ["Ga", 0.3333, 0.6667, 0.1088], ["Ga", 0.3333, 0.1667, 0.1088], ["Ga", 0.5, 0.5, 0.1088], ["Ga", 0.6667, 0.8333, 0.1088], ["Ga", 0.5, 0.0, 0.1088], ["Ga", 0.6667, 0.3333, 0.1088], ["Ga", 0.8333, 0.6667, 0.1088], ["Ga", 0.8333, 0.1667, 0.1088], ["N", 0.1667, 0.6667, 0.1222], ["N", 0.3333, 1.0, 0.1222], ["N", 0.1667, 0.1667, 0.1222], ["N", 0.3333, 0.5, 0.1222], ["N", 0.5, 0.8333, 0.1222], ["N", 0.5, 0.3333, 0.1222], ["N", 0.6667, 0.6667, 0.1222], ["N", 0.8333, 1.0, 0.1222], ["N", 0.6667, 0.1667, 0.1222], ["N", 0.8333, 0.5, 0.1222], ["N", 0.0, 0.8333, 0.1222], ["N", 1.0, 0.3333, 0.1222], ["Ga", 0.1667, 0.6667, 0.1632], ["Ga", 0.3333, 1.0, 0.1632], ["Ga", 0.1667, 0.1667, 0.1632], ["Ga", 0.3333, 0.5, 0.1632], ["Ga", 0.5, 0.8333, 0.1632], ["Ga", 0.5, 0.3333, 0.1632], ["Ga", 0.6667, 0.6667, 0.1632], ["Ga", 0.8333, 1.0, 0.1632], ["Ga", 0.6667, 0.1667, 0.1632], ["Ga", 0.8333, 0.5, 0.1632], ["Ga", 0.0, 0.8333, 0.1632], ["Ga", 1.0, 0.3333, 0.1632], ["N", 0.0, 0.5, 0.1766], ["N", 0.1667, 0.8333, 0.1766], ["N", 0.0, 0.0, 0.1766], ["N", 0.1667, 0.3333, 0.1766], ["N", 0.3333, 0.6667, 0.1766], ["N", 0.3333, 0.1667, 0.1766], ["N", 0.5, 0.5, 0.1766], ["N", 0.6667, 0.8333, 0.1766], ["N", 0.5, 0.0, 0.1766], ["N", 0.6667, 0.3333, 0.1766], ["N", 0.8333, 0.6667, 0.1766], ["N", 0.8333, 0.1667, 0.1766], ["Ga", 0.0, 0.5, 0.2176], ["Ga", 0.1667, 0.8333, 0.2176], ["Ga", 0.0, 0.0, 0.2176], ["Ga", 0.1667, 0.3333, 0.2176], ["Ga", 0.3333, 0.6667, 0.2176], ["Ga", 0.3333, 0.1667, 0.2176], ["Ga", 0.5, 0.5, 0.2176], ["Ga", 0.6667, 0.8333, 0.2176], ["Ga", 0.5, 0.0, 0.2176], ["Ga", 0.6667, 0.3333, 0.2176], ["Ga", 0.8333, 0.6667, 0.2176], ["Ga", 0.8333, 0.1667, 0.2176], ["N", 0.1667, 0.6667, 0.231], ["N", 0.3333, 1.0, 0.231], ["N", 0.1667, 0.1667, 0.231], ["N", 0.3333, 0.5, 0.231], ["N", 0.5, 0.8333, 0.231], ["N", 0.5, 0.3333, 0.231], ["N", 0.6667, 0.6667, 0.231], ["N", 0.8333, 1.0, 0.231], ["N", 0.6667, 0.1667, 0.231], ["N", 0.8333, 0.5, 0.231], ["N", 0.0, 0.8333, 0.231], ["N", 1.0, 0.3333, 0.231], ["H", 0.3333, 1.0, 0.2523], ["H", 0.1667, 0.1667, 0.2523], ["H", 0.3333, 0.5, 0.2523], ["H", 0.5, 0.8333, 0.2523], ["H", 0.6667, 0.6667, 0.2523], ["H", 0.6667, 0.1667, 0.2523], ["H", 0.8333, 0.5, 0.2523], ["H", 0.0, 0.8333, 0.2523], ["H", 1.0, 0.3333, 0.2523], ["O", 0.2009, 0.8485, 0.626], ["Hf", 0.1517, 0.9849, 0.6439], ["O", 0.7368, 0.2416, 0.8576], ["O", 0.4556, 0.4432, 0.909], ["O", 0.9736, 0.8708, 0.7949], ["O", 0.1485, 0.1897, 0.806], ["O", 0.976, 0.5475, 0.8546], ["O", 0.6364, 0.3043, 0.6251], ["O", 0.048, 0.8045, 0.7382], ["O", 0.3077, 0.4052, 0.6735], ["O", 0.7097, 0.7747, 0.9095], ["O", 0.4142, 0.8636, 0.7853], ["O", 0.9679, 0.1402, 0.9189], ["Ca", 0.6562, 0.5187, 0.937], ["Hf", 0.874, 0.7414, 0.7631], ["Hf", 0.0005, 0.3265, 0.939], ["O", 0.6273, 0.259, 0.6863], ["O", 0.8537, 0.1754, 0.6253], ["Ca", 0.6614, 0.9245, 0.7747], ["O", 0.8674, 0.5436, 0.6811], ["O", 0.1748, 0.3558, 0.9613], ["Hf", 0.3399, 0.8093, 0.9343], ["O", 0.3956, 0.1049, 0.8543], ["O", 0.5982, 0.2825, 0.8984], ["Ca", 0.4694, 0.2976, 0.6537], ["Hf", 0.8236, 0.4193, 0.8787], ["Ca", 0.8178, 0.3396, 0.6486], ["Hf", 0.0331, 0.2695, 0.8136], ["O", 0.4941, 0.4893, 0.6257], ["O", 0.8341, 0.5884, 0.903], ["O", 0.7355, 0.6137, 0.7315], ["Ca", 0.2153, 0.9329, 0.8823], ["Ca", 0.17, 0.5412, 0.8771], ["O", 0.957, 0.9824, 0.8691], ["Ca", 0.9574, 0.6814, 0.8227], ["O", 0.215, 0.6591, 0.752], ["O", 0.5024, 0.66, 0.7489], ["Hf", 0.1813, 0.9444, 0.7097], ["O", 0.2811, 0.8452, 0.6876], ["Ca", 0.1384, 0.2199, 0.6932], ["O", 0.9384, 0.3986, 0.9061], ["Hf", 0.5755, 0.599, 0.8268], ["O", 0.329, 0.1484, 0.9609], ["Ca", 0.7646, 0.9746, 0.9372], ["O", 0.4237, 0.6107, 0.845], ["O", 0.6199, 0.0169, 0.732], ["Hf", 0.5549, 0.5191, 0.7599], ["Ca", 0.0298, 0.0614, 0.7669], ["O", 0.0079, 0.5029, 0.9589], ["Hf", 0.7034, 0.4374, 0.7092], ["O", 0.4606, 0.1383, 0.7958], ["Ca", 0.3683, 0.2515, 0.8158], ["Hf", 0.8045, 0.0133, 0.6518], ["O", 0.797, 0.3407, 0.7291], ["Hf", 0.5723, 0.0881, 0.8773], ["O", 0.6533, 0.0036, 0.9001], ["O", 0.0046, 0.504, 0.6273], ["O", 0.6379, 0.786, 0.8099], ["O", 0.861, 0.6631, 0.961], ["Ca", 0.4429, 0.8685, 0.6549], ["O", 0.3899, 0.6806, 0.9108], ["O", 0.1666, 0.7096, 0.9076], ["O", 0.996, 0.0118, 0.6281], ["Hf", 0.8248, 0.6935, 0.665], ["Ca", 0.5196, 0.1567, 0.9422], ["O", 0.5324, 0.3539, 0.7373], ["Ca", 0.1064, 0.6682, 0.6599], ["O", 0.6591, 0.8677, 0.6265], ["O", 0.0643, 0.3075, 0.8545], ["O", 0.3081, 0.1453, 0.6231], ["O", 0.6504, 0.0335, 0.6695], ["O", 0.7721, 0.7028, 0.8495], ["Ca", 0.5494, 0.7852, 0.878], ["O", 0.5168, 0.4069, 0.8482], ["O", 0.8687, 0.1074, 0.7962], ["Hf", 0.4464, 0.5759, 0.6582], ["O", 0.4936, 0.9563, 0.9613], ["Ca", 0.5119, 0.1465, 0.7523], ["O", 0.6219, 0.5528, 0.6781], ["O", 0.8392, 0.1857, 0.9617], ["O", 0.235, 0.162, 0.8915], ["O", 0.1741, 0.8102, 0.9589], ["Hf", 0.0029, 0.6659, 0.9344], ["Ca", 0.6692, 0.7744, 0.7136], ["Hf", 0.3466, 0.508, 0.9349], ["O", 0.1751, 0.3888, 0.9085], ["O", 0.3498, 0.6574, 0.6303], ["Ca", 0.1249, 0.0533, 0.9399], ["O", 0.4927, 0.5284, 0.9629], ["Ca", 0.3438, 0.6192, 0.7891], ["O", 0.8463, 0.6855, 0.6258], ["Hf", 0.4029, 0.971, 0.819], ["O", 0.9053, 0.1769, 0.687], ["O", 0.4373, 0.4667, 0.7946], ["Hf", 0.7278, 0.1575, 0.7036], ["Hf", 0.4423, 0.301, 0.8826], ["O", 0.1993, 0.8404, 0.8148], ["O", 0.503, 0.9309, 0.8491], ["O", 0.4793, 0.7298, 0.685], ["Hf", 0.1902, 0.8029, 0.77], ["O", 0.8068, 0.8611, 0.6756], ["O", 0.1109, 0.4325, 0.79], ["Hf", 0.0694, 0.184, 0.8841], ["O", 0.2481, 0.098, 0.6768], ["O", 0.3985, 0.984, 0.9081], ["Ca", 0.8547, 0.9246, 0.8255], ["O", 0.0365, 0.8313, 0.6743], ["Hf", 0.8557, 0.7804, 0.8885], ["Ca", 0.9989, 0.4736, 0.7568], ["O", 0.987, 0.639, 0.7789], ["O", 0.3261, 0.6546, 0.9616], ["O", 0.0296, 0.8524, 0.9125], ["O", 0.3142, 0.9567, 0.7409], ["O", 0.9351, 0.9668, 0.9644], ["O", 0.6605, 0.3534, 0.9619], ["Ca", 0.3949, 0.7992, 0.7228], ["O", 0.7112, 0.5933, 0.788], ["O", 0.8189, 0.8821, 0.7506], ["O", 0.144, 0.0904, 0.727]]}, "definitions": "The barrier for holes is the channel's valence edge less the insulator's, and that for electrons is the insulator's conduction edge less the channel's. By our own rule, the glass's valence edge passes over one filled level for every 20 anions, which in oxides usually puts it 0.2 to 0.7 eV under the highest, and with nitrogen can put it further. Its conduction edge passes over up to as many empty levels that are spread over fewer than ten atoms.", "run_times": ["r²SCAN and HSE06 on the channel's crystal (4 atoms): 11 s on 16 vCPUs (Intel Xeon).", "melt, quench and vibrations of the glass with PET-MAD, 6 runs (105 atoms): 2,150 to 2,675 s each on 4 vCPUs (AMD EPYC).", "r²SCAN relaxation of the glass in the DFT code, 6 runs (105 atoms): 153 to 1,442 s each on 16 vCPUs (AMD EPYC, Intel Xeon).", "levels of the glass in the DFT code, once with HSE06 and twice with dielectric-dependent PBE0, 6 runs (105 atoms): 426 to 1,017 s each on 16 vCPUs (AMD EPYC, Intel Xeon).", "melt and quench of the insulator on the channel with PET-MAD, 10 runs (287 atoms): 687 to 2,300 s each on 16 vCPUs (AMD EPYC, Intel Xeon).", "r²SCAN relaxation of the stack in the DFT code, 10 runs (377 atoms): 461 to 1,444 s each on 16 vCPUs (AMD EPYC, Intel Xeon)."]}